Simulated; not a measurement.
{"formula": "Mo2BC", "space_group": "Cmcm", "property": "the elastic constants, and the bulk, shear and Young's moduli", "method": {"name": "small strains, starting from the crystal as relaxed in optB86b-vdW", "program": "VASP 6.6.1", "run_in": "optB86b-vdW", "as_run": ["VASP strained the relaxed crystal, in optB86b-vdW."], "in_general": "The cell is strained slightly along each independent direction, its atoms are relaxed, and the elastic constants are read from the stresses, in the ground state's own method and magnetic order. The moduli are Hill's means for a dense polycrystal at 0 K. They say how a perfect crystal gives at first, and nothing of when it yields or breaks. Our DFT code, VASP or ABINIT gives the forces and stresses, and our own scripts fit the constants to them. Outside our DFT code they also relax the atoms, and they correct VASP's stress for its cutoff."}, "notes": ["VASP strained the relaxed crystal, in optB86b-vdW."], "values": {"bulk_modulus_in_GPa": 326, "shear_modulus_in_GPa": 189, "Young's_modulus_in_GPa": 475}, "structure": {"cell": {"a": 3.095, "b": 17.454, "c": 3.064}, "sites": [["Mo", "4c", 0, 0.0721, 0.25], ["Mo", "4c", 0, 0.315, 0.25], ["B", "4c", 0, 0.4717, 0.25], ["C", "4c", 0, 0.1916, 0.25]], "relaxed_in": "optB86b-vdW", "starting_structure": "a calculated one from the Materials Project"}, "notes_on_the_results": {"notes": ["Elastic constants in GPa (atoms relaxed under strains of about 2%, x along a and y in the plane of a and b): C₁₁ = 538, C₁₂ = 211, C₁₃ = 224, C₂₂ = 561, C₂₃ = 198, C₃₃ = 569, C₄₄ = 171, C₅₅ = 266, C₆₆ = 178.", "A polycrystal, by Hill's mean: bulk modulus 326 GPa, shear modulus 189 GPa, Young's modulus 475 GPa, Poisson's ratio 0.26."]}, "run_times": {"this_calculation": ["The learned potential PET-OMat, finite-difference Hessian to precondition DFT's relaxation, 6 runs (8 atoms): 8 to 10 s each on 4 vCPUs (AMD EPYC), summing to 54 s.", "VASP, optB86b-vdW relaxation in a fixed cell for the elastic constants, 6 runs (8 atoms, 22×22×22 k-mesh): from 2.3 h (4 steps) to 4.2 h (5 steps) on 16 vCPUs, summing to 21 h.", "Together these used 330 vCPU-hours."]}}